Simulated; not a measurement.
{"formula": "Y2Rh4IrB4", "space_group": "Fmmm", "property": "Bader charges", "method": {"name": "r²SCAN, with Bader's analysis of the density", "program": "our DFT code", "known_error": "In our tests on over 100 crystals, our DFT code's and VASP's mean charges of an element differed by 0.01 e in the median, and by about 0.3 e at most, in perchlorates, where our DFT code's match a calculation with all the electrons."}, "notes": ["Sites are numbered by element in the order of the structure's list, and are given only where an element's atoms differ by 0.05 e or more.", "A Bader charge is not an oxidation state: in a salt it's usually smaller, and in an alloy it also counts how the atoms share the space.", "Our own script averages the atoms' charges, and gives any maximum of the density on a bond between two like atoms of a non-metal or metalloid to those atoms.", "Electrons between the atoms, as in an electride, count as an atom's unless the density has a maximum there.", "The values leave out spin–orbit coupling."], "structure": {"cell": {"a": 5.423, "b": 9.708, "c": 11.313}, "sites": [["Y", "8i", 0, 0, 0.3583], ["Rh", "8e", 0.25, 0.25, 0], ["Rh", "8f", 0.25, 0.25, 0.25], ["Ir", "4a", 0, 0, 0], ["B", "16m", 0, 0.1556, 0.1333]], "relaxed_in": "r²SCAN", "starting_structure": "a calculated one from the Open Quantum Materials Database"}, "values": {"mean_charges_e": {"Y": 1.79, "Rh": -0.55, "Ir": -1.0, "B": -0.1}, "charges_of_unlike_sites_e": {"Rh1": -0.37, "Rh2": -0.72}, "mean_basin_volumes_Å3": {"Y": 14.5, "Rh": 16.5, "Ir": 19.7, "B": 8.5}}, "ground_state": {"method": "r²SCAN", "program": "our DFT code", "energy_above_hull_meV_per_atom": 0, "magnetic_order": "none"}, "run_times": {"this_property": ["Our DFT code, r²SCAN single point with Bader charges (11 atoms, 9×9×9 k-mesh): 13 s on 16 vCPUs (AMD EPYC)."]}}